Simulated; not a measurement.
{"formula": "CrTe2I", "space_group": "C2/m", "property": "Bader charges", "method": {"name": "r²SCAN+rVV10, with Bader's analysis of the density", "program": "our DFT code", "known_error": "In our tests on over 100 crystals, our DFT code's and VASP's mean charges of an element differed by 0.01 e in the median, and by about 0.3 e at most, in perchlorates, where our DFT code's match a calculation with all the electrons."}, "notes": ["Sites are numbered by element in the order of the structure's list, and are given only where an element's atoms differ by 0.05 e or more.", "A Bader charge is not an oxidation state: in a salt it's usually smaller, and in an alloy it also counts how the atoms share the space.", "Our own script averages the atoms' charges, and gives any maximum of the density on a bond between two like atoms of a non-metal or metalloid to those atoms.", "The values leave out spin–orbit coupling.", "The remaining notes are on the crystal's structure and ground state.", "The ground state's two gaps alone don't show whether spin–orbit coupling has inverted the bands.", "Without a U, the gap in r²SCAN+rVV10 of a compound with moments on an open d shell can be several times too narrow.", "With spin–orbit coupling a gap in r²SCAN+rVV10 is usually too narrow, unless the bands are inverted, so it needn't be nearer the real one than the gap without.", "r²SCAN+rVV10 can choose the wrong magnetic order, or give one to a crystal that really has none."], "values": {"mean_charges_e": {"Cr": 1.03, "Te": -0.28, "I": -0.47}, "charges_of_unlike_sites_e": {"Te1": -0.57, "Te2": 0.0}, "mean_basin_volumes_Å3": {"Cr": 12.3, "Te": 35.9, "I": 41.0}}, "structure": {"cell": {"a": 13.659, "b": 3.951, "c": 9.454, "beta": 101.2}, "sites": [["Cr", "4i", 0.194, 0, 0.3288], ["Te", "4i", 0.1701, 0, 0.6047], ["Te", "4i", 0.1836, 0, 0.0325], ["I", "4i", 0.4514, 0, 0.7578]], "relaxed_in": "r²SCAN+rVV10", "starting_structure": "a calculated one from the Open Quantum Materials Database"}, "ground_state": {"method": "r²SCAN+rVV10", "program": "our DFT code", "energy_above_hull_meV_per_atom": 22, "magnetic_order": "antiferromagnetic"}, "run_times": {"this_property": ["Our DFT code, r²SCAN+rVV10 single point with Bader charges (16 atoms, 90 k-points, spin-polarised): 79 s on 16 vCPUs (Intel Xeon)."]}}